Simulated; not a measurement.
{"formula": "K2HgO2", "space_group": "I4/mmm", "property": "elastic stiffness", "method": {"name": "r²SCAN, from the stresses under strains of about 1% with the atoms relaxed, at 0 K", "program": "dft", "known_error": "In our tests of r²SCAN on semiconductors and insulators without moments, the bulk modulus was typically 6% from the measured one (167 crystals), and the shear modulus 4%, mostly too high (57)."}, "notes": ["The constants are the independent ones, in Voigt's notation, with x along a and y in the plane of a and b.", "The first three moduli are a polycrystal's, as Hill's means of Reuss's and Voigt's bounds, and they give the sound speeds and the Debye temperature. The hydrostatic bulk modulus is a single crystal's, in the limit of zero pressure. The minimum conductivity is Cahill's estimate of what vibrations alone would carry in the same solid fully disordered, at high temperature, and isn't the crystal's.", "An elastically stable crystal can still have unstable vibrations.", "The values leave out spin–orbit coupling.", "The remaining notes are on the crystal's structure and ground state.", "The gap in r²SCAN is typically 20 to 30% too narrow, by our tests."], "values": {"bulk_modulus_GPa": 33.8, "shear_modulus_GPa": 15.7, "young_modulus_GPa": 40.8, "poisson_ratio": 0.3, "elastically_stable": true, "elastic_constants_GPa": {"C11": 46.0, "C12": 19.5, "C13": 22.3, "C33": 105, "C44": 10.1, "C66": 22.3}, "density_g_per_cm3": 4.87, "hydrostatic_bulk_modulus_GPa": 31.5, "bulk_modulus_bounds_GPa": [31.5, 36.1], "shear_modulus_bounds_GPa": [14.1, 17.4], "universal_anisotropy_index": 1.3, "bulk_over_shear_modulus": 2.15, "young_moduli_along_x_y_z_GPa": [36.0, 36.0, 89.8], "linear_compressibilities_along_x_y_z_per_TPa": [14.1, 14.1, 3.55], "longitudinal_sound_speed_km_per_s": 3.36, "transverse_sound_speed_km_per_s": 1.8, "mean_sound_speed_km_per_s": 2.01, "debye_temperature_K": 216, "minimum_lattice_thermal_conductivity_W_per_m_K": 0.5}, "structure": {"cell": {"a": 3.899, "c": 13.957}, "sites": [["K", "4e", 0, 0, 0.3301], ["Hg", "2a", 0, 0, 0], ["O", "4e", 0, 0, 0.141]], "relaxed_in": "r²SCAN", "starting_structure": "a measured one from the Crystallography Open Database"}, "ground_state": {"method": "r²SCAN", "program": "dft", "energy_above_hull_meV_per_atom": 0, "magnetic_order": "none"}, "run_times": {"this_property": ["r²SCAN relaxation in a fixed cell for the elastic constants, 5 runs (5 atoms, 243 k-points): from 7 s (1 step) to 16 s (4 steps) on 4 vCPUs (AMD EPYC), summing to 63 s."]}}